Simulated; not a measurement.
{"formula": "BaMgAs2", "space_group": "I4/mmm", "property": "optical response and colour of a metal", "method": {"name": "r²SCAN+rVV10", "program": "dft", "known_error": "In our tests on 21 metals, its reflectance near 633 nm missed the measured one by 4 percentage points in the median, but by 19 to 28 in copper, TiN and AuAl₂, and in an earlier test by 38 in VN."}, "notes": ["The spectrum is that of independent particles, without local fields or spin–orbit coupling. The free electrons' damping isn't calculated, but taken as 0.1 eV. The transitions between bands are smeared by 0.1 eV, and their lifetimes, which would smooth peaks and dips, are left out.", "A reflectance is a flat surface's at normal incidence, and the colour is that of its mirror reflection in daylight. They and ε are means over polarisations. The film is free-standing and has that mean ε, and the sunlight is AM1.5G. The sphere is far smaller than the wavelength, and a value for a range is a mean over photon energy. The dip is the lowest clear local minimum from 390 to 750 nm, and its place is only rough.", "The lowest plasmon is taken as the first energy at which ε₁ rises through zero with an ε₂ under 2, or under 5 if that zero is sharp. The strongest peak of energy loss can lie far higher."], "values": {"unscreened_plasma_energy_of_free_electrons_eV": 3.86, "least_unscreened_plasma_energy_over_polarisations_eV": 0.11, "polarisation_of_plasmon_and_onset": "across c", "lowest_plasmon_eV": 2.02, "interband_onset_eV": null, "width_of_clear_window_above_plasmon_eV": 0.32, "reflectance_percent": {"450 nm": 24, "550 nm": 14, "633 nm": 32, "650 nm": 41}, "permittivity_at_633_nm": {"ε1": 3.2, "ε2": 1.3}, "dip_in_reflectance": {"wavelength_nm": 570, "reflectance_percent": 13}, "interband_ε2": {"0.5 eV": 12, "0.75 eV": 6.2, "1 eV": 2.0, "1.25 eV": 1.3, "1.5 eV": 1.1, "2 eV": 1.1, "3 eV": 4.3, "5 eV": 11}, "colour_CIELAB": {"L*": 48, "a*": 18, "b*": -13, "C*": 22}, "sunlight_absorbed_by_an_opaque_piece_percent": 52, "daylight_through_a_10_nm_film_percent": 80, "width_of_hyperbolic_range_eV": 1.61, "absorption_of_a_small_sphere_in_water_um2_per_um3": {"400 to 700 nm": 12, "700 to 1350 nm": 17}, "mean_interband_ε2_from_800_to_2500_nm": 3.6}, "structure": {"cell": {"a": 4.23, "c": 23.799}, "sites": [["Ba", "4e", 0, 0, 0.1094], ["Mg", "4d", 0, 0.5, 0.25], ["As", "4c", 0, 0.5, 0], ["As", "4e", 0, 0, 0.317]], "relaxed_in": "r²SCAN+rVV10", "starting_structure": "a calculated one from the Open Quantum Materials Database"}, "ground_state": {"method": "r²SCAN+rVV10", "program": "dft", "energy_above_hull_meV_per_atom": 90, "magnetic_order": "none"}, "notes_on_the_results": {"notes": ["The free electrons' plasma energy is 3.86 eV (4.7 across c and 0.1 along c). The plasmon is given for light polarised across c, where the crystal conducts best. With the transitions between bands, the lowest plasmon lies at 2.02 eV, where that polarisation's ε₁ rises through zero and ε₂, with the free electrons' part, is 1.1. By axis, the lowest plasmons are: 2.02 eV across c and none under 8 eV along c.", "Up to 8 eV, the mean ε₂ of the transitions between bands has a local peak of 13 at 4.5 eV. For light polarised across c, the ε₂ of the transitions between bands is already over 1 at 0.3 eV, the lowest energy that is looked at, so no onset is given. But it falls under 1 higher up. Counting only energies below 5 eV, it stays there longest from 1.80 eV, and that stretch ends at 2.34 eV. It stays under 1 from the plasmon up to 2.34 eV, which is a clear window of 0.32 eV.", "At 633 nm, by axis, ε is −0.67 + 1.1i across c and 11 + 1.6i along c. Depending on the polarisation, it reflects 34% across c and 29% along c, a contrast of 5 points.", "Between 0.5 and 5 eV, a small sphere of it in water absorbs with its most prominent peak at 1.74 eV, where its cross-section for each volume is 83 μm² per μm³ and ε is −3.4 + 1.5i for the polarisation that absorbs most. The sphere's plasmon needs ε₁ near −3.5 and a small ε₂.", "From 0.3 eV, the lowest energy that is looked at, to 1.91 eV the crystal is hyperbolic: ε₁ is negative for one polarisation and positive for another, and in both larger in size than ε₂. The loss matters least at 1.08 eV, where ε is −21 + 4.1i across c and 9.4 + 0.29i along c. Its upper end is set by the negative ε₁, and just beyond it ε is −1.1 + 1.2i across c.", "The remaining notes are on the crystal's structure and ground state.", "Another structure of this formula, one from Alexandria in space group Fmm2, lies 46 meV per atom below the crystal."]}, "run_times": {"this_property": ["r²SCAN+rVV10 single point with independent-particle optics (8 atoms, 288 k-points, 120 bands, k·p interpolation between the k-points): 1.7 min on 4 vCPUs (Intel Xeon)."]}}